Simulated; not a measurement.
{"formula": "CrV2Se4S2", "space_group": "P3m1", "property": "orbital make-up of the electronic states", "method": {"name": "r²SCAN+rVV10, with Löwdin's projections of the states", "program": "our DFT code", "known_error": "In our tests on 61 crystals, our DFT code and VASP agreed within 0.05 eV on a centre and 1 point on a share nine times in ten, but another choice of orbitals often changes a share by 10 to 60% of itself, and typically moves a centre by 0.1 eV, or by 0.3 for an early metal's d and 0.7 for a metal's p."}, "notes": ["Our DFT code projects the states on free atoms' orbitals, made orthogonal by Löwdin's method, and our own script averages over energy, so counts and shares are approximate.", "A shell's centre is the mean energy of the middle 80% of its filled states, over all its element's atoms, and its marks are the means around their 10% and 90% points. Its count includes its share of the bonds, so a formally empty shell has one too.", "Energies are from the Fermi level, and states are counted down to −17 eV. A shell may have gaps between its marks, so its centre is a mean and needn't be a level. Weight in a distant band can pull a mark far out, and the centre too.", "Densities of states are of both spins, and are converged to about 5%, except beside narrow peaks and in dips. Those at the Fermi level are averaged over about 0.1 eV, so beside a steep edge they take in its tail.", "The rest of the states lies in shells that aren't named, such as most elements' outer s, or in no orbital, as between the atoms. Most metals' empty p shells aren't projected on, so their neighbours' counts and shares take in part of that weight.", "These states are calculated without spin–orbit coupling, which would split Se 4p.", "The remaining notes are on the crystal's structure and ground state.", "Without a U, r²SCAN+rVV10 can turn an insulating sulfide or selenide with moments into a metal, as r²SCAN did GaV₄S₈ in our tests, though most such metals had no gap in HSE06 either.", "r²SCAN+rVV10 can give a metal moments that are too large, or that the real one lacks, and can choose the wrong order."], "caution": "The crystal's structure or ground state is in some doubt; see the notes after the results.", "structure": {"cell": {"a": 3.299, "c": 19.284}, "sites": [["Cr", "1a", 0, 0, 0], ["V", "1a", 0, 0, 0.3472], ["V", "1b", "1/3", "2/3", 0.6808], ["Se", "1a", 0, 0, 0.5985], ["Se", "1a", 0, 0, 0.7633], ["Se", "1b", "1/3", "2/3", 0.2647], ["Se", "1b", "1/3", "2/3", 0.4296], ["S", "1b", "1/3", "2/3", 0.0736], ["S", "1b", "1/3", "2/3", 0.9262]], "relaxed_in": "r²SCAN+rVV10", "starting_structure": "a calculated one from the Alexandria database"}, "values": {"filled_shells": {"Cr 3d": {"electrons_per_atom": 4.8, "centre_eV": -2.72, "lower_mark_eV": -6.3, "upper_mark_eV": -0.8}, "V 3d": {"electrons_per_atom": 3.8, "centre_eV": -2.11, "lower_mark_eV": -5.7, "upper_mark_eV": -0.6}, "Se 4p": {"electrons_per_atom": 4.3, "centre_eV": -2.96, "lower_mark_eV": -5.1, "upper_mark_eV": -1.0}, "S 3p": {"electrons_per_atom": 4.4, "centre_eV": -3.26, "lower_mark_eV": -5.3, "upper_mark_eV": -1.1}}, "states_at_the_fermi_level_per_eV_per_atom": 0.25, "mean_states_per_eV_per_atom_in_ranges_from_the_fermi_level": {"−1.5 to 0 eV": 0.74, "−0.3 to 0 eV": 0.24, "0 to 0.3 eV": 0.19, "0 to 1.5 eV": 0.53}, "shares_at_the_fermi_level_percent": {"Cr 3d": 50, "S 3p": 33, "V 3d": 9, "Se 4p": 4, "the rest": 4}, "states_at_the_fermi_level_per_eV_per_atom_of_its_element": {"Cr 3d": 1.12, "V 3d": 0.096, "Se 4p": 0.023, "S 3p": 0.37}}, "ground_state": {"method": "r²SCAN+rVV10", "program": "our DFT code", "energy_above_hull_meV_per_atom": 133, "magnetic_order": "ferrimagnetic", "kind_of_order_is_decided_in_this_method": false}, "notes_on_the_results": {"notes": ["Within 1.5 eV of the Fermi level the density of states, per eV and atom and averaged over about 0.1 eV, is highest (1.31) at −1.20 eV. Within 1.5 eV of the Fermi level it is lowest (0.12) at +0.30 eV.", "The remaining notes are on the crystal's structure and ground state.", "The magnetic order is undecided, since the lowest states are too close to rank with confidence.", "The Cr and V ions lie on a symmetry axis and, by a rough count from the net moment, may have their d level partly filled, and no run started from a Jahn–Teller distortion that alternates from ion to ion. So r²SCAN+rVV10 could have missed a gap that needs such a distortion, or an order of the orbitals or charges."]}, "run_times": {"this_property": ["Our DFT code, r²SCAN+rVV10 single point with density of states (9 atoms, 432 k-points, 2,116-point k-mesh for the density of states, spin-polarised): 70 s on 16 vCPUs (AMD EPYC)."]}}